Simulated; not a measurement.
{"formula": "Ni3Ti2Te3O16", "space_group": "Cm", "property": "refractive index and optical absorption", "method": {"name": "r²SCAN+U by independent particles, moved to HSE06's gap, without excitons, local fields, phonons or spin–orbit coupling", "program": "dft", "known_error": "We have no test on magnets, and in our tests on 54 other crystals with direct gaps over 1.2 eV, it missed the refractive index measured below the gap by 3% on average."}, "notes": ["In a magnet one shift for all transitions is crude, and those within an ion's own shell, which colour many such crystals, are missing. If p, d or f levels of Te form a band edge, spin–orbit coupling mixes them, which can brighten a weak or forbidden transition, though not one that parity forbids, and can shrink the spread between polarisations.", "The onsets share the error of HSE06's gap. In our tests on 44 magnetic insulators of 3d metals, HSE06 missed the measured gap, mostly an edge of absorption, by 0.7 eV on average, and was usually too wide.", "The remaining notes are on the crystal's structure and ground state.", "In our tests on oxides of divalent Mn or Ni, the gap in r²SCAN with a U was mostly too narrow, by up to 1.8 eV.", "r²SCAN+U can choose the wrong magnetic order, or give one to a crystal that really has none."], "caution": "Some of these results are doubtful; see the notes after them.", "structure": {"cell": {"a": 10.481, "b": 5.988, "c": 9.229, "beta": 91.16}, "sites": [["Ni", "2a", 0, 0, 0], ["Ni", "4b", 0.0999, 0.2491, 0.4947], ["Ti", "2a", 0.5409, 0, 0.7505], ["Ti", "2a", 0.8595, 0, 0.3032], ["Te", "2a", 0.3516, 0, 0.5043], ["Te", "4b", 0.2515, 0.2508, 0.0075], ["O", "2a", 0.0107, 0, 0.378], ["O", "2a", 0.1744, 0, 0.1156], ["O", "2a", 0.1936, 0, 0.5981], ["O", "2a", 0.327, 0, 0.9001], ["O", "2a", 0.5023, 0, 0.3935], ["O", "2a", 0.6657, 0, 0.6345], ["O", "2a", 0.6854, 0, 0.1275], ["O", "2a", 0.8232, 0, 0.8901], ["O", "4b", 0.0978, 0.2525, 0.8973], ["O", "4b", 0.277, 0.25, 0.3899], ["O", "4b", 0.3996, 0.2776, 0.1243], ["O", "4b", 0.4394, 0.2105, 0.6364]], "relaxed_in": "r²SCAN+U (U = 2.4 eV on Ni and 1.4 eV on Ti)", "starting_structure": "a calculated one from the Alexandria database"}, "values": {"refractive_index_at_long_wavelengths": 2.02, "electronic_permittivity": 4.09, "refractive_index_at_589_nm": 2.08, "refractive_index_at_589_nm_by_polarisation": {"at 14° from c": 2.04, "along b": 2.06, "at 15° from a": 2.15}, "birefringence_at_long_wavelengths": 0.112, "birefringence_at_589_nm": 0.116, "abbe_number": null, "onset_of_direct_absorption_at_1_per_μm_eV": 3.19, "onset_above_band_gap_eV": 1.1, "onset_of_direct_absorption_at_10_per_μm_eV": 4.62, "direct_absorption_at_589_nm_per_μm": 0.0065, "efficiency_of_an_ideal_solar_cell_0.5_μm_thick_by_direct_absorption_percent": 5.2}, "ground_state": {"method": "r²SCAN+U", "program": "dft", "energy_above_hull_meV_per_atom": 141, "magnetic_order": "antiferromagnetic"}, "notes_on_the_results": {"notes": ["Every transition is moved up by 0.96 eV, which makes the least direct gap 2.10 eV, as in HSE06. That is also its band gap, to within 0.02 eV.", "The transition across r²SCAN+U's least direct gap is forbidden or nearly so: its Kane energy 2|p|²/m is under 0.01 eV. No transition at that point up to 3.0 eV higher has a mean Kane energy of 1 eV.", "Direct absorption that is under 1 per μm, but can still matter in a thick piece, begins at the least direct gap of 2.10 eV.", "Some polarisation reaches 1 per μm at 2.82 eV, and at 3.43 eV all of them do, a spread of 0.61 eV. The first polarisation lies at 16° from c and the last at 23° from a, 49° apart. In between, the strongest absorption falls back to 1.4 per μm, at 3.04 eV.", "Light of 589 nm lies above the direct gap, so the index there is the real part of a complex one, which we haven't tested and which can change fast with the wavelength. The mean index rises by 0.0523 from 656 to 486 nm, for an Abbe number of 20.7, which doesn't count, since the crystal absorbs at or near those wavelengths.", "Sunlight (AM1.5G) offers 12.6 mA/cm² above the band gap of 2.09 eV, of which a film 500 nm thick on a mirror, with no reflection at its front, absorbs 3.2. With only the radiative loss of a perfect absorber with that gap, a film's efficiency would be 5.2%."]}, "run_times": {"this_property": ["HSE06 single point with band energies (48 atoms, 18 k-points, bands at 6 k-points, spin-polarised): 2.1 min on 32 vCPUs (AMD EPYC).", "r²SCAN+U single point with independent-particle optics (48 atoms, 64 k-points, 402 bands, k·p interpolation between the k-points, spin-polarised): 5.5 min on 16 vCPUs (AMD EPYC).", "r²SCAN+U single point with independent-particle optics (48 atoms, 64 k-points, 1 k-point for the optics, 110 empty bands, spin-polarised): 5.4 min on 16 vCPUs (AMD EPYC).", "Together these used 4.0 vCPU-hours."]}}